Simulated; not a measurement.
{"formula": "Sc2RuAl", "space_group": "Fm-3m", "property": "optical response and colour of a metal", "method": {"name": "r²SCAN", "program": "dft", "known_error": "In our tests on 21 metals, its reflectance near 633 nm missed the measured one by 4 percentage points in the median, but by 19 to 28 in copper, TiN and AuAl₂, and in an earlier test by 38 in VN."}, "notes": ["The spectrum is that of independent particles, without local fields or spin–orbit coupling. The free electrons' damping isn't calculated, but taken as 0.1 eV. The transitions between bands are smeared by 0.1 eV, and their lifetimes, which would smooth peaks and dips, are left out.", "A reflectance is a flat surface's at normal incidence, and the colour is that of its mirror reflection in daylight. They and ε are means over polarisations. The film is free-standing and has that mean ε, and the sunlight is AM1.5G. The sphere is far smaller than the wavelength, and a value for a range is a mean over photon energy. The dip is the lowest clear local minimum from 390 to 750 nm, and its place is only rough.", "The lowest plasmon is taken as the first energy at which ε₁ rises through zero with an ε₂ under 2, or under 5 if that zero is sharp. The strongest peak of energy loss can lie far higher. Over 8 eV ε₁ often grazes zero, so the plasmon can be many eV wide, and another zero could have counted. Its energy hasn't been tested against measurement."], "values": {"unscreened_plasma_energy_of_free_electrons_eV": 4.35, "lowest_plasmon_eV": 14.24, "interband_onset_eV": null, "reflectance_percent": {"450 nm": 44, "550 nm": 48, "633 nm": 44, "650 nm": 43}, "permittivity_at_633_nm": {"ε1": 8.7, "ε2": 15}, "dip_in_reflectance": {"wavelength_nm": 700, "reflectance_percent": 41}, "interband_ε2": {"0.5 eV": 24, "0.75 eV": 25, "1 eV": 25, "1.25 eV": 23, "1.5 eV": 14, "2 eV": 15, "3 eV": 16, "5 eV": 7.8}, "colour_CIELAB": {"L*": 74, "a*": -5, "b*": 2, "C*": 6}, "sunlight_absorbed_by_an_opaque_piece_percent": 49, "daylight_through_a_10_nm_film_percent": 25, "absorption_of_a_small_sphere_in_water_um2_per_um3": {"400 to 700 nm": 12, "700 to 1350 nm": 7.2}, "mean_interband_ε2_from_800_to_2500_nm": 23}, "structure": {"cell": {"a": 6.567}, "sites": [["Sc", "8c", 0.25, 0.25, 0.25], ["Ru", "4a", 0, 0, 0], ["Al", "4b", 0.5, 0.5, 0.5]], "relaxed_in": "r²SCAN", "starting_structure": "a calculated one from the Open Quantum Materials Database"}, "ground_state": {"method": "r²SCAN", "program": "dft", "energy_above_hull_meV_per_atom": 64, "magnetic_order": "none"}, "notes_on_the_results": {"notes": ["The mean ε₁ first rises through zero at 0.95 eV, but with an ε₂ of 26 that is too damped to count as a plasmon. The lowest zero that is sharp, or has little loss, is the plasmon at 14.24 eV.", "Up to 8 eV, the mean ε₂ of the transitions between bands has local peaks of 27 at 1.1 eV, 20 at 2.4 eV, 20 at 3.2 eV and 5.1 at 7.4 eV. It is already over 1 at 0.3 eV, the lowest energy that is looked at, so no onset is given. A clear window, in which it stays under 1 just above the plasmon, is looked for only where the plasmon lies under 5 eV.", "Between 0.5 and 5 eV, a small sphere of it in water absorbs with its most prominent peak at 2.76 eV, where its cross-section for each volume is 16 μm² per μm³ and ε is 4.1 + 14i. By 5 eV that cross-section has risen further, to 65. The sphere's plasmon needs ε₁ near −3.5 and a small ε₂.", "The remaining notes are on the crystal's structure and ground state.", "The crystal lies 64 meV per atom above another structure of this formula, one built by analogy with a form of Sc₂RuIn, in space group P4/mmm."]}, "run_times": {"this_property": ["r²SCAN single point with independent-particle optics (4 atoms, 1,024 k-points, 58 bands, k·p interpolation between the k-points): 22 s on 4 vCPUs (Intel Xeon)."]}}